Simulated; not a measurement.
{"formula": "LaGaOS2", "space_group": "Pbcm", "property": "point defect", "of": {"defect": "O vacancy"}, "method": {"name": "r²SCAN supercell at one k-point, searched from several starting structures in PBEsol, corrected for its size, and set against HSE06's band edges", "program": "VASP 6.6.1, with our DFT code for the band edges and the permittivity, and pydefect 0.10.1 for the correction", "known_error": "Seven anion vacancies' levels were 0.6 eV from measured ones on average; formation energies were 0.5 eV off for Schottky and Frenkel pairs, nearly all in halides, and a like calculation of neutral oxygen vacancies was 0.8 eV off."}, "notes": ["Charges from +2 to −2 were calculated, in a supercell of 80 atoms whose images lie 11.6 Å apart. There, at one mean-value k-point, away from Γ, VASP relaxed twelve defect structures with PBEsol, and then, with r²SCAN, the best at each charge that the defect held. A relaxation stops, often at its first step in the second functional, once it is predicted to gain under 4 meV more in the first or 8 meV in the second, and that gain is counted. One that runs out of steps may have up to 50 meV left. The size correction (after Kumagai and Oba) uses a static permittivity of 16 to 33 by axis.", "O₂ is taken as no richer than at 1000 K and 1 bar, and all else is at 0 K.", "The remaining notes are on the crystal's structure and ground state.", "A real form can lie above another if it is made at high pressure or temperature. DFT can also misrank two forms, as r²SCAN puts rutile above anatase, and hcp Co above bcc.", "The gap in r²SCAN is typically 20 to 30% too narrow, by our tests."], "caution": "Some of these results are doubtful; see the notes after them.", "values": {"host_band_gap_eV": 3.04, "stable_charges": [0, -2], "further_charges_may_be_stable": true, "transition_levels": [{"charges": "0/-2", "above_valence_band_eV": 2.71, "below_conduction_band_eV": 0.33}], "formation_energy_with_fermi_level_at_valence_band_top_eV": {"0": 1.16, "-1": 3.9, "-2": 6.58}, "formation_energy_with_fermi_level_in_mid_gap_eV": 1.16, "growth_for_these_energies": {"favours_the_defect": "most", "chemical_potentials_from_elements_at_0_K_eV": {"O": -3.38}, "in_equilibrium_with": ["solid La₂O₂S from the Materials Project", "solid GaS from the Materials Project", "solid La₃GaOS₅ from the Materials Project"]}, "opposite_growth": {"chemical_potentials_from_elements_at_0_K_eV": {"O": -2.29}, "in_equilibrium_with": ["solid Ga₂S₃ from the Materials Project", "solid La₂O₂(SO₄) from the Materials Project"], "adds_to_formation_energy_eV": 1.1}, "capture_of_a_carrier": {"charge_before": -2, "captures": "hole", "zero_phonon_line_eV": 2.67, "relaxation_energy_eV": 0.52, "mean_phonon_energy_meV": 32, "huang_rhys_factor": 16.4, "classical_barrier_to_nonradiative_capture_eV": 2.22, "emission_peak_if_radiative_eV": 2.15, "emission_width_at_300_K_eV": 0.41}}, "structure": {"cell": {"a": 5.791, "b": 11.51, "c": 5.574}, "sites": [["La", "4d", 0.1501, 0.1075, 0.25], ["Ga", "4d", 0.4815, 0.8351, 0.25], ["O", "4c", 0.3758, 0.25, 0], ["S", "4d", 0.0999, 0.8452, 0.25], ["S", "4d", 0.3427, 0.5096, 0.25]], "relaxed_in": "r²SCAN", "starting_structure": "a calculated one from the Materials Project"}, "ground_state": {"method": "r²SCAN", "program": "our DFT code", "energy_above_hull_meV_per_atom": 13, "magnetic_order": "none"}, "notes_on_the_results": {"notes": ["Aligned by the mean electrostatic potential, HSE06's valence-band top lies 0.38 eV below r²SCAN's, and its conduction-band bottom 0.31 eV above r²SCAN's, whose gap is 2.36 eV with the supercell's settings. Unless it is said below, a deep level stays put while those edges move, so its depth changes by that edge's shift.", "The level (0/−2) takes more than one electron at once, but there the charge −1 lies 0.04 eV higher, so near that a negative U isn't shown.", "At a charge of 0, its 2 nearest Ga (at first 1.89 Å away) move about 0.35 Å inwards. At a charge of −2, its 2 nearest Ga (at first 1.89 Å away) move about 0.3 Å inwards.", "At a charge of −2 the defect can capture a hole from the valence-band top, which frees 2.67 eV. The atoms then move, by 3.0 amu^½ Å in mass-weighted distance, and give 0.52 eV to phonons, so the emission peaks at 2.15 eV. Of that relaxation, 0.18 eV is the correction for the cell's size, mostly for the ions' polarisation beyond it. The motion and its forces are only those within the cell. By the forces that set off that motion, the phonons' mean energy is 32 meV, and so the Huang–Rhys factor is 16. That makes the band 0.30 eV wide at half its height in the cold, and 0.41 eV at 300 K. The two states' parabolas cross 2.2 eV up, which is the classical barrier to capture without light. Any error in HSE06's gap passes into these energies. This capture is at the level (−1/−2), 2.67 eV above the valence-band top and 0.37 eV below the conduction-band bottom. That isn't among the levels above, since the state at a charge of −1 misses being stable by 0.04 eV where it comes nearest. In that state, with one unpaired electron and 74% of the atoms' spin on two Ga, two La and two S, its 2 nearest Ga (at first 1.89 Å away) move about 0.35 Å inwards. Stiff modes rule the phonons' mean energy, so the Huang–Rhys factor is a lower bound. The hole is taken from its band's edge, though by this method it first traps itself in this crystal, by 0.31 eV, which would lower the zero-phonon line by as much. In our tests in GaN, this method's emission peaks were 0.15 to 0.9 eV too low.", "Much of the conduction-band bottom lies on La, whose 4f levels r²SCAN misplaces, so the defect's levels are less sure than usual.", "With the Fermi level at the valence-band top, S on O's site and a distant vacancy of S together cost 1.8 eV less, so there this vacancy may turn into such a pair.", "HSE06 often makes so wide a gap too narrow, by a few tenths of an eV or, in the widest, by over 2 eV, so levels may lie further from one edge or both than is given, and one just inside the true gap may be missed. The edges' error also passes into the formation energies of charged states, and of those with a shallow or localised carrier.", "The remaining notes are on the crystal's structure and ground state.", "The crystal lies 13 meV per atom above another structure of this formula, one built by analogy with a form of LaGaOSe₂, in space group Pca2_1."]}, "run_times": {"this_property": ["Our DFT code, r²SCAN single point (20 atoms, 24 k-points): 19 s on 4 vCPUs (Intel Xeon).", "Our DFT code, HSE06 single point with band energies (20 atoms, 24 k-points, bands at 3 k-points): 2.1 min on 16 vCPUs (AMD EPYC).", "Our DFT code, r²SCAN single point with band energies (20 atoms, 64 k-points, bands at 4 k-points): 35 s on 4 vCPUs (Intel Xeon).", "Our DFT code, r²SCAN DFPT Γ-point phonons, permittivity and Born charges with their ground state (20 atoms, 48 k-points, further k-points of its own for the field's response): 75 s on 16 vCPUs (AMD EPYC).", "pydefect, finite-size charge corrections, 13 runs: 2 to 5 s each on 4 vCPUs (AMD EPYC), summing to 34 s.", "Its runs, timed or not, include those on the perfect crystal, and any on an element, but not those behind its hull of competing phases."]}}